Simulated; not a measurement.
{"material": "amorphous Hf₂Si₂O₅N₂", "defect": "Pb in place of Hf", "method": "These results are calculated by density functional theory, in the hybrid HSE06 unless a key names another functional. The film is modelled by 6 periodic cells, with no surface, which were chosen from 12 for a low energy, a wide gap and few dangling bonds. First the learned potential PET-MAD-S 1.6 quenched them from the melt at about 70 K/ps, with springs to keep hot anions from pairing. r²SCAN then aged each by keeping whichever of over 100 local disturbances lowered it, and r²SCAN+rVV10 relaxed it to zero stress. Plain r²SCAN then relaxed its atoms once more. Each site is a random Hf atom of a cell. The film only relaxes about the defect, and isn't melted or annealed with it, so an impurity that was there during growth may be bonded otherwise. Our plane-wave PAW DFT code relaxed each charge at fixed volume and spin, first in r²SCAN (500 eV) from distorted starts and from the neighbouring charges' structures, and then in HSE06 (450 eV) from the best of those, at Γ. Spin–orbit coupling and zero-point motion are left out. Charged cells have Kumagai and Oba's correction, and vertical levels that of Gake et al., both in our own code, with the film's dielectric constants from perturbation theory in r²SCAN, at Γ in one to three of its cells.", "known_error": "In our tests, mostly on vacancies, H and main-group guests in oxides and nitrides, a site's thermodynamic level in HSE06 moved by 0.05 eV in VASP at the same structures (root mean square), by 0.2 in a cell four times as large, and by 0.2 with 60% more starts, which moved a mean of six sites by 0.1. Most hardly moved, and a few by 1 eV or more. Those starts moved HSE06's vertical levels by 0.4 eV, and formation energies in both HSE06 and r²SCAN by 0.2, apart from two sites in Si₃N₄. Where we compared them, HSE06's gaps of such cells lay from about 1.5 eV under measured ones (SiO₂ and AlN) to about 1 over (Nb₂O₅), so whether a level near an edge is in a real film's gap isn't settled.", "check_against_measurements": "We found no measured level of an identified defect in an amorphous nitride. In HSE06, eleven vertical levels in amorphous oxides were 0.9 eV from measured absorption, photoemission and detrapping energies (root mean square), which misses our bar of 0.6, though an absorption also has the attraction that these leave out. The error in a change was 1.2 eV, against 2.1 for predicting none. HSE06's thermodynamic levels in two silicate glasses failed against redox potentials in melts: under 80% of pairs were in order, and changes were worse than predicting none. A melt compensates each charge and these cells don't, and the errors follow the defect's charge, by about 1 eV for each unit.", "definitions": "A level is the Fermi level at which two relaxed charges are equal in energy, whatever barrier lies between them. A vertical level keeps the atoms of its first charge, and has no attraction between electron and hole. Each method's edges are its own highest filled and lowest empty levels of the same cell with nothing added. They can be tail states, and they and the film's own traps can lie on the miscoordinated atoms that a fast quench leaves. U is the level at which a charge gains an electron less that at which it loses one. It is given only at sites where every carrier is on or beside the defect, and the spin on the Pb changes in both steps with no bond between anions made or broken, so its mean needn't be the difference of the mean levels. A carrier counts as spread if under about half of it lies in a sphere of 15 atoms' volume. So small a cell can't hold a shallow, hydrogen-like state. A state with no unpaired electron is spin-restricted. Each method has its own state of each charge, which is the lowest that it found, except that one with a spread carrier has to be 0.7 eV lower to count, and one with a carrier trapped elsewhere 0.5 eV. Charges that weren't tried can be lower, as the film itself can trap further carriers. A bond is any contact within 0.45 Å of the covalent radii's sum that no third atom bridges at over 80°. Formation energies have the Fermi level at the method's own valence edge, and exchange atoms with fcc Pb and hcp Hf. They leave out what the glass itself gained, where undoing the defect shows a gain. If the Pb held all the change, its formal valence would be the charge plus 4. An atom's spin or share is that in its Voronoi cell.", "charges_tried": ["+1", "0", "−1", "−2"], "site": "3 of 6", "place_angstrom": [7.4, 6.37, 3.82], "bonds_of_the_Hf_that_was_there_in_r2scan": "O at 1.96, O at 1.96, O at 2.10, N at 2.15, N at 2.26, O at 2.40 Å", "the_host_cells_atoms_by_number_of_bonds_in_r2scan": {"Hf": {"5": 3, "6": 10, "7": 6, "8": 1}, "N": {"3": 8, "4": 12}, "O": {"2": 19, "3": 29, "4": 2}, "Si": {"4": 20}}, "structure_before_relaxing_made_from_the_r2scan_host": {"lattice_angstrom": [[11.173, -0.176, -0.069], [-0.179, 10.905, -0.076], [-0.07, -0.076, 11.481]], "positions_angstrom": {"Hf1": [9.82, 8.28, 0.69], "Hf2": [6.39, 10.63, 3.7], "Hf3": [3.21, 0.43, 2.74], "Hf4": [1.34, 8.07, 3.59], "Hf5": [1.79, 8.19, 10.33], "Hf6": [5.56, 7.29, 6.98], "Hf7": [5.02, 3.92, 2.46], "Hf8": [0.6, 6.17, 7.95], "Hf9": [10.5, 5.46, 2.31], "Hf10": [8.42, 5.91, 7.16], "Hf11": [3.77, 10.14, 5.66], "Hf12": [1.84, 3.45, 2.27], "Hf13": [9.34, 8.34, 8.86], "Hf14": [0.58, 10.73, 4.97], "Hf15": [4.96, 10.08, 8.61], "Hf16": [9.96, 3.58, 8.81], "Hf17": [3.8, 6.68, 1.12], "Hf18": [6.39, 7.44, 10.22], "Hf19": [0.14, 4.32, 5.33], "N20": [3.0, 10.17, 9.88], "N21": [1.26, 10.11, 2.89], "N22": [10.41, 0.23, 6.31], "N23": [4.33, 10.01, 3.67], "N24": [6.77, 5.69, 5.77], "N25": [5.77, 7.52, 0.62], "N26": [3.21, 7.57, 2.92], "N27": [-0.15, 3.75, 3.24], "N28": [8.05, 8.77, 10.76], "N29": [10.16, 4.67, 6.95], "N30": [0.41, 4.94, 9.56], "N31": [5.6, 9.84, 10.6], "N32": [5.9, 3.23, 7.0], "N33": [0.13, 6.4, 4.53], "N34": [2.65, 0.86, 4.87], "N35": [6.21, 8.26, 3.45], "N36": [6.58, 3.26, 1.05], "N37": [10.32, 7.41, 7.2], "N38": [2.17, 6.42, 11.23], "N39": [5.38, 3.5, 9.83], "O40": [4.33, 7.89, 5.35], "O41": [5.39, 3.59, 4.41], "O42": [4.85, 5.0, 0.46], "O43": [5.8, 5.7, 2.91], "O44": [6.05, 0.85, 8.27], "O45": [3.55, 0.02, 7.58], "O46": [10.53, 1.79, 8.65], "O47": [4.35, 5.33, 6.32], "O48": [3.27, 4.53, 8.61], "O49": [7.12, 5.39, 10.91], "O50": [9.33, 2.32, 4.76], "O51": [8.28, 7.71, 2.04], "O52": [7.72, 0.86, 0.13], "O53": [3.26, 2.95, 6.56], "O54": [5.73, 0.74, 5.55], "O55": [3.17, 4.92, 2.18], "O56": [9.19, 3.77, 10.67], "O57": [1.89, 7.54, 8.53], "O58": [3.61, 2.39, 2.49], "O59": [2.57, 3.73, 10.94], "O60": [8.31, -0.14, 4.65], "O61": [9.6, 10.22, 8.66], "O62": [3.36, 8.66, 0.29], "O63": [2.17, 3.65, 4.31], "O64": [8.97, 2.17, 2.0], "O65": [6.62, 1.28, 2.65], "O66": [8.96, 6.23, 9.4], "O67": [0.69, 4.64, 0.92], "O68": [8.75, 5.17, 3.04], "O69": [10.76, 0.79, 3.36], "O70": [9.62, 6.13, 0.47], "O71": [10.89, 8.16, 10.39], "O72": [1.35, 1.44, 1.63], "O73": [0.79, 2.49, 5.97], "O74": [1.96, 9.22, 5.37], "O75": [1.73, 5.15, 6.59], "O76": [4.94, 7.91, 8.85], "O77": [6.12, 5.7, 8.39], "O78": [7.99, 1.48, 6.75], "O79": [5.44, 9.36, 6.83], "O80": [8.77, 7.02, 5.28], "O81": [7.54, 7.78, 7.85], "O82": [10.33, 10.18, 1.06], "O83": [6.92, 9.84, 1.54], "O84": [10.72, 8.76, 4.64], "O85": [3.07, 1.92, 9.27], "O86": [7.95, 4.03, 8.35], "O87": [1.12, 0.15, 8.35], "O88": [0.06, 7.61, 2.02], "O89": [4.17, 0.23, 1.01], "Si90": [2.61, 0.43, 8.86], "Si91": [5.66, 4.38, 5.75], "Si92": [6.31, 4.06, 8.46], "Si93": [2.3, 2.42, 5.38], "Si94": [6.02, 4.16, 11.29], "Si95": [10.72, 0.36, 7.96], "Si96": [0.38, 0.22, 2.14], "Si97": [9.03, 0.92, 5.64], "Si98": [1.39, 4.95, 10.96], "Si99": [10.34, 7.39, 5.42], "Si100": [8.78, 5.3, 10.76], "Si101": [3.14, 4.48, 7.02], "Si102": [9.96, 2.28, 3.25], "Si103": [7.15, 10.2, -0.09], "Si104": [4.07, 10.05, -0.21], "Si105": [6.72, 8.21, 1.81], "Si106": [4.5, 8.25, 3.76], "Si107": [7.47, 1.9, 1.4], "Si108": [3.61, 3.38, 9.73], "Si109": [6.37, 1.56, 6.84], "Pb110": [7.4, 6.37, 3.82]}}, "gap_in_hse06_ev": 4.3, "gap_in_r2scan_ev": 3.34, "levels": [{"charges": "+1/0", "above_valence_edge_in_hse06_ev": 0.87, "below_conduction_edge_in_hse06_ev": 3.43, "above_valence_edge_in_r2scan_ev": 0.25, "notes_on_hse06": ["Here a carrier lies mainly on the film's atoms beyond the defect's first neighbours at charge +1, in a trap that the film has anyway or that the defect made."]}, {"charges": "0/−1", "above_valence_edge_in_hse06_ev": 2.22, "below_conduction_edge_in_hse06_ev": 2.09, "above_valence_edge_in_r2scan_ev": 1.49}, {"charges": "−1/−2", "above_valence_edge_in_hse06_ev": 1.2, "below_conduction_edge_in_hse06_ev": 3.1, "above_valence_edge_in_r2scan_ev": 0.6}, {"charges": "0/−2", "above_valence_edge_in_hse06_ev": 1.71, "below_conduction_edge_in_hse06_ev": 2.59, "above_valence_edge_in_r2scan_ev": 1.05}], "vertical_levels": [{"from_charge": "0", "to_charge": "−1", "above_valence_edge_in_hse06_ev": 3.42, "below_conduction_edge_in_hse06_ev": 0.88}, {"from_charge": "−1", "to_charge": "0", "above_valence_edge_in_hse06_ev": 1.11, "below_conduction_edge_in_hse06_ev": 3.19}, {"from_charge": "−1", "to_charge": "−2", "above_valence_edge_in_hse06_ev": 3.13, "below_conduction_edge_in_hse06_ev": 1.18}], "u_by_charge_in_hse06_ev": {"−1": -1.01}, "states_in_hse06": [{"charge": "+1", "unpaired_electrons": 1, "carriers": "some trapped elsewhere in the film", "lowest_of_the_charges_tried_at_fermi_levels": "below 0.87 eV", "formation_energy_in_r2scan_ev": 7.58, "correction_included_in_hse06_ev": 0.06, "bonds_of_the_added_Pb": "O at 2.04, O at 2.10, N at 2.14, O at 2.19, N at 2.26 Å", "atoms_with_most_spin": [{"atom": "N25", "spin": 0.81, "from_the_added_atom_angstrom": 3.8, "bonds": "Si at 1.74, Hf at 2.21, Hf at 2.31 Å"}], "other_minima": [{"uncorrected_energy_over_this_in_hse06_ev": 0.21, "unpaired_electrons": 1}], "unpaired_electrons_tried_in_either_method": [1], "starts": {"HSE06": 3, "r²SCAN": 18}, "largest_force_ev_per_angstrom": 0.014, "relaxed_positions_of_atoms_that_moved_over_0.15_angstrom": {"Hf18": [6.57, 7.38, 9.99], "O41": [5.5, 3.73, 4.37], "O43": [5.59, 5.85, 2.71], "O51": [8.37, 7.82, 1.96], "O66": [8.8, 6.32, 9.48], "Pb110": [7.26, 6.32, 3.9]}}, {"charge": "0", "unpaired_electrons": 0, "lowest_of_the_charges_tried_at_fermi_levels": "above 0.87 eV and below 1.71 eV", "formation_energy_in_r2scan_ev": 7.83, "bonds_of_the_added_Pb": "O at 2.02, O at 2.12, N at 2.16, N at 2.21, O at 2.34 Å", "unpaired_electrons_tried_in_either_method": [0], "starts": {"HSE06": 1, "r²SCAN": 16}, "largest_force_ev_per_angstrom": 0.022, "relaxed_positions_of_atoms_that_moved_over_0.15_angstrom": {"N23": [4.38, 10.17, 3.62], "O40": [4.38, 7.61, 5.34], "O41": [5.56, 3.63, 4.38], "O43": [5.21, 5.94, 3.24], "O51": [8.33, 7.88, 1.96], "Si106": [4.61, 7.43, 3.76]}}, {"charge": "−1", "unpaired_electrons": 1, "carriers": "on or beside the defect", "formation_energy_in_r2scan_ev": 9.33, "correction_included_in_hse06_ev": 0.18, "bonds_of_the_added_Pb": "O at 2.13, O at 2.19, N at 2.29, N at 2.44, O at 2.47 Å", "atoms_with_most_spin": [{"atom": "Pb110", "spin": 0.26}, {"atom": "N35", "spin": 0.19, "from_the_added_atom_angstrom": 2.4, "bonds": "Si at 1.72, Si at 1.77, Hf at 2.33, Pb at 2.44 Å"}, {"atom": "O68", "spin": 0.18, "from_the_added_atom_angstrom": 2.1, "bonds": "Hf at 1.88, Pb at 2.13 Å"}, {"atom": "N24", "spin": 0.13, "from_the_added_atom_angstrom": 2.3, "bonds": "Si at 1.71, Hf at 2.12, Hf at 2.25, Pb at 2.29 Å"}], "unpaired_electrons_tried_in_either_method": [1], "starts": {"HSE06": 1, "r²SCAN": 19}, "largest_force_ev_per_angstrom": 0.04, "relaxed_positions_of_atoms_that_moved_over_0.15_angstrom": {"Hf7": [4.88, 3.99, 2.52], "N23": [4.35, 10.21, 3.65], "N24": [6.8, 5.64, 5.98], "O40": [4.37, 7.64, 5.34], "O41": [5.59, 3.69, 4.39], "O43": [5.07, 5.98, 3.18], "O51": [8.31, 7.89, 1.92], "O55": [3.01, 4.93, 2.1], "O68": [8.84, 5.02, 2.88], "O77": [6.01, 5.68, 8.53], "O89": [4.05, 0.28, 0.92], "Si106": [4.6, 7.47, 3.75]}}, {"charge": "−2", "unpaired_electrons": 0, "carriers": "on or beside the defect", "lowest_of_the_charges_tried_at_fermi_levels": "above 1.71 eV", "formation_energy_in_r2scan_ev": 9.93, "correction_included_in_hse06_ev": 0.47, "bonds_of_the_added_Pb": "O at 2.24, N at 2.32, O at 2.47, N at 2.56 Å", "unpaired_electrons_tried_in_either_method": [0, 2], "starts": {"HSE06": 1, "r²SCAN": 17}, "largest_force_ev_per_angstrom": 0.049, "relaxed_positions_of_atoms_that_moved_over_0.15_angstrom": {"Hf1": [9.85, 8.31, 0.5], "Hf2": [6.37, 10.44, 3.66], "Hf7": [4.86, 3.98, 2.55], "Hf9": [10.65, 5.54, 2.15], "Hf13": [9.33, 8.44, 8.71], "Hf18": [6.71, 7.18, 10.15], "N23": [4.35, 10.18, 3.68], "N24": [6.79, 5.63, 5.98], "N25": [5.91, 7.42, 0.54], "N31": [5.49, 10.1, 10.68], "N36": [6.46, 3.19, 1.21], "O40": [4.43, 7.67, 5.31], "O41": [5.58, 3.67, 4.42], "O43": [5.08, 5.94, 3.18], "O49": [7.22, 5.15, 11.06], "O51": [8.42, 7.73, 1.81], "O55": [3.02, 4.91, 2.11], "O56": [9.28, 3.61, 10.81], "O61": [9.55, 10.37, 8.64], "O65": [6.57, 1.14, 2.67], "O66": [8.64, 6.55, 9.26], "O68": [8.88, 4.74, 1.75], "O70": [9.86, 6.22, 0.16], "O71": [10.95, 8.25, 10.19], "O72": [1.22, 1.55, 1.59], "O76": [5.25, 7.96, 8.97], "O77": [6.05, 5.68, 8.55], "O79": [5.28, 9.28, 6.83], "O80": [8.86, 6.88, 5.3], "O81": [7.56, 7.89, 7.5], "O89": [3.84, 0.34, 0.94], "Si94": [5.98, 4.06, 11.4], "Si100": [8.77, 4.87, 11.63], "Si106": [4.68, 7.46, 3.73], "Pb110": [7.48, 5.97, 3.79]}}]}